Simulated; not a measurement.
{"formula": "CsRbAgSb", "space_group": "Ama2", "property": "spin–orbit splittings at the band edges", "method": {"name": "r²SCAN with spin–orbit coupling", "program": "dft", "known_error": "In our tests on 11 semiconductors with no atom heavier than tellurium, r²SCAN's split-off energies were typically 5% under the measured ones (in Carrier and Wei, arXiv:cond-mat/0403409), while its gaps are usually too narrow, and its spin splittings have had only one test against measurement (Sakano et al., arXiv:1205.3005)."}, "notes": ["The bands, and so the gap, were made self-consistent with spin–orbit coupling, with no atom moved.", "Coordinates of k are in the reciprocal axes of the conventional cell.", "The remaining notes are on the crystal's structure and ground state.", "The gap in r²SCAN+rVV10 is typically 20 to 30% too narrow, by our tests."], "caution": "The crystal's structure or ground state is in some doubt; see the notes after the results.", "structure": {"cell": {"a": 6.602, "b": 8.428, "c": 11.22}, "sites": [["Cs", "4b", 0.25, 0.1516, 0], ["Rb", "4b", 0.25, 0.1535, 0.3378], ["Ag", "4a", 0, 0, 0.6749], ["Sb", "4b", 0.25, 0.2517, 0.6676]], "relaxed_in": "r²SCAN+rVV10", "starting_structure": "a calculated one from the Open Quantum Materials Database"}, "values": {"r²SCAN_gap_without_the_coupling_eV": 1.52, "r²SCAN_gap_with_the_coupling_eV": 1.49, "valence_top_at": "near k = (0.13, 0, 0)", "conduction_bottom_at": "Γ", "valence_spin_splitting_meV": 25, "valence_spin_splitting_coefficient_α_eV_Å": 0.15, "conduction_spin_splitting_meV": 0, "conduction_spin_splitting_coefficient_α_eV_Å": 0.08}, "ground_state": {"method": "r²SCAN+rVV10", "program": "dft", "energy_above_hull_meV_per_atom": 10, "magnetic_order": "none"}, "notes_on_the_results": {"notes": ["Without the coupling, neither edge is a threefold level that lies clear of the other bands, so no split-off energy is given.", "Spins at the valence edge: the band's two branches lie 25 meV apart. The edge lies 0.119 Å⁻¹ from Γ, where time reversal makes them meet, and 14 meV higher than the band there. Near Γ they part by 2αk, with a linear coefficient α of 0.15 eV Å along [1 0 0], 0.11 along [0 1 0], and next to nothing at right angles to both. The spins turn the opposite way to k as k goes round the point, in Dresselhaus's pattern. Their component along any one axis makes up at most 66% of their squared length, with each direction of k weighted by its splitting squared. Rashba's pattern makes up 3% of the spins' squared length, with the same weights.", "Spins at the conduction edge: the band's two branches lie within 1 meV of each other. Near Γ they part by 2αk, with a linear coefficient α of 0.08 eV Å along [1 0 0], 0.07 along [0 1 0], and next to nothing at right angles to both. The spins circle round the point at right angles to k, in Rashba's pattern. Their component along any one axis makes up at most 59% of their squared length, with each direction of k weighted by its splitting squared. Rashba's pattern makes up 99% of the spins' squared length, with the same weights.", "The remaining notes are on the crystal's structure and ground state.", "The crystal lies 10 meV per atom above another structure of this formula, one from OQMD in space group P2_1/m."]}, "run_times": {"this_property": ["r²SCAN single point, 2 runs (8 atoms): 9 s (36 k-points) and 34 s (144 k-points) on 4 vCPUs (Intel Xeon).", "r²SCAN single point with band energies, 2 runs (8 atoms, 36 k-points): 18 s (bands at 4 k-points) and 38 s (bands at 55 k-points) on 4 vCPUs (Intel Xeon).", "r²SCAN+SOC single point with band energies (8 atoms, 36 k-points, with a search for the band edges over many further k-points): 51 s on 16 vCPUs (Intel Xeon).", "Together these used 20 vCPU-minutes."]}}